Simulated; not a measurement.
{"property": "capture of carriers at a defect's level", "host": "wurtzite AlN", "formula": "AlN", "space_group": "P6_3mc", "defect": "an interstitial Al", "symbol": "Al_i", "level": "(+2/+1)", "series": ["Capture at the levels of Al_i in wurtzite AlN", "Capture at the (+2/+1) level of Al_i in wurtzite AlN, alone and with a neighbouring defect", "Capture at the (+2/+1) level of interstitials in wurtzite AlN", "Capture at the (+2/+1) level of interstitial Al, in several hosts"], "method": "Every value is calculated by DFT, and not measured, in our plane-wave PAW DFT code. Each is under its method's name: the screened hybrid HSE06; DD-r²SCAN, which is r²SCAN with a share of 1/ε∞ = 0.236 of unscreened exact exchange; the middle-range hybrid HISS; or plain r²SCAN, whose gap is too narrow. The cell has 160 sites, on r²SCAN's lattice, with one mean-value k-point and smooth cutoffs centred on 480 eV (HSE06 and HISS) and 510 eV (DD-r²SCAN and r²SCAN). Each charge's start came from a search of many sites, shapes and spins in r²SCAN and HSE06. HSE06 relaxed those starts. To find two states that a downhill path joins, one charge's structure is then given the other charge and relaxed. Each method relaxed both states at those spins, and followed each along the line through the minima, with closed shells kept unpolarised. Lower electronic states were searched for at both minima's structures, and not at the other points. The points take a looser SCF tolerance than the default, which moved a test's energy by under 0.2 meV. Where the carrier leaves its orbital on the defect, the difference of the two curves is extended as a straight line. Levels have Kumagai and Oba's correction (Phys. Rev. B 89, 195205), and count from that method's own band edges. The ions beyond the cell are added, as a second vibration that a point charge displaces, to the relaxation energies, Huang–Rhys factors, light, barriers and cross-sections. Cross-sections follow Alkauskas, Yan and Van de Walle (Phys. Rev. B 90, 075202), on each method's anharmonic curves. All take HSE06's electron–phonon coupling with the bands within 26 meV of the edge, uncorrected for the cell's charge, and a point charge's Sommerfeld factor at HSE06's harmonic mean mass. That analysis is by our own code. There is no spin–orbit coupling, dispersion term, vibrational entropy or narrowing of the gap by vibrations.", "lab_check": {"result": "This kind missed most of the marks that were set before it was compared with measurements. Only its levels passed. The figures are HSE06's, mostly for Si, Ge and GaN, and no gate oxide or silicon nitride was checked.", "levels": "Passed in HSE06 and DD-r²SCAN, and missed in the other two. 55 of 57 were found, and missed by 0.13 eV on average (10% of the gap), and by up to 0.67. DD-r²SCAN's missed by 0.13, HISS's by 0.18 and r²SCAN's by 0.28. Differences within a host missed by 0.14 eV, which is 90% of their mean size, though those over 0.2 eV had the right sign in 93% of pairs. The only three in oxides (Ga₂O₃ and ZnO) were all about 0.4 eV too shallow (34 to 71% of their depth). HSE06's gaps of GaN and AlN are 8% too narrow, and the other hybrids' 5 to 16% too wide. Oxides' gaps may be further off.", "relaxation_energies": "Missed. 20 were too large by 0.17 eV on average (53% of the measured mean), as an offset and not a factor, and the other hybrids' were larger still. In GaN about 0.07 eV of that comes from how the measured ones are defined. Changes within a host were good to 28%, and those over 0.1 eV had the right sign in 96% of pairs. Ten phonon energies were 37% too low, largely as they leave out the ions beyond the cell.", "light": "Missed. All 16 energies were too low, by 0.45 eV on average (17%; DD-r²SCAN's missed by 12% and HISS's by 11%) and by up to 1.3 in ZnO, though changes over 0.2 eV within a host all had the right sign. Ten widths in GaN were within 11% on average, but their order was unreliable.", "cross_sections": "Missed badly. 30 of 44 got a value. The 16 that release under three times their relaxation energy were off by a median factor of 10, and by up to 10⁵. The other 14 were off by a median factor of about 6,000, and by up to 10¹⁰ or more, nearly all too low, as were all 7 at attractive centres.", "barriers": "Missed. The cross-sections' own had a value for only 11, which missed by 0.02 eV on average, or as much as their size. Of the 16 classical barriers on the curves, 8 were under 0.1 eV, and the rest were 0.12 to 2.3 eV. So a high barrier or a small cross-section here doesn't show that the real capture is slow."}, "known_error": "A random sample, of 69 levels of 25 defects, was repeated in HSE06 in a cell about twice as large, at one k-point. In gaps over 2 eV the levels moved by 0.3% of the gap on average, the relaxation energies by 1.5% of their mean and the barriers by 5% of theirs. In narrower gaps those were 1.3%, 7% and 27%, the last mostly in a few cases. Cross-sections typically moved under twofold, but at worst by over 10⁵ (in Ge). By the later, fuller set of those repeats, about one in nine distances between the minima, and one in seven Huang–Rhys factors, moved by 10% or more. Searching 26 crossings in all coordinates changed their barriers by about 20% of their mean, and lowered 5 by over 0.1 eV. In a small cell, VASP's HSE06 repeated 172 sums of the two relaxation energies to 0.3% of their mean in the wider gaps, and to 0.5% in the narrower. In one more it ended in another electronic state, and was 55% higher. A barrier that rests on an extended curve is rough. Searching 47 defects again, with three times the random moves, found a state that was over 0.1 eV lower at 5 of their 154 stable charges (3%), all in oxides.", "definitions": "Q is the mass-weighted distance along the straight line from the higher charge's minimum (x = 0) to the lower's (x = 1). A charge's relaxation energy is its energy at the other's structure above its own minimum. Its phonon energy is from the cell's curvature along Q about that minimum, and its Huang–Rhys factor counts the phonons in its relaxation. A barrier on the curves is the least classical energy at which the two states meet, with the carrier at its band's edge. Tunnelling or a crossing off the line can make a real activation energy far lower, and a repulsive centre's field adds to it. Marcus's is (released − λ)²/4λ, for the mean relaxation energy λ, where the two are within twofold. A capture is inverted if it releases more than the final charge's relaxation energy. Light's energies are vertical ones, between the level and that band's edge. They're given where they lie in the gap and both charges keep the carrier on the defect, and don't show that it glows. A width is at half height, for a Gaussian. It takes one vibration along the line for all those in the cell, and so is narrower than they would give wherever soft and stiff ones both take part. A cross-section is for direct capture by many phonons alone, into one final structure, and is the coefficient over √(3kT/m), with the density-of-states mass. It leaves out capture through excited or hydrogen-like states, other vibrations, Auger capture and light, so a real one can be far larger. The carrier is taken to be in its band, though many oxides trap holes by themselves. A host's atom between the sites, with an empty site beside it, has sometimes just swung aside by about 1 Å, with its bonds whole. A small v is a vacancy.", "notes_with_values_in_HSE06_unless_they_name_another_method": ["Some of these results are doubtful; see the notes after them."], "band_gap_eV": {"HSE06": 5.59, "DD-r²SCAN": 6.65, "HISS": 6.62, "r²SCAN": 4.91}, "level_above_valence_band_eV": {"HSE06": 3.48, "DD-r²SCAN": 4.13, "HISS": 4.04, "r²SCAN": 3.04}, "distance_between_the_minima_u½Å": {"HSE06": 4.06, "DD-r²SCAN": 3.76, "HISS": 3.87, "r²SCAN": 3.72}, "longest_move_of_an_atom_Å": {"HSE06": 0.53, "DD-r²SCAN": 0.48, "HISS": 0.5, "r²SCAN": 0.47}, "part_of_each_relaxation_energy_from_ions_beyond_the_cell_eV": 0.2, "states": [{"charge": 2, "net_spin_μB": 1, "structure_in_HSE06": "One Al lies between the sites, with 3 N at 1.83 Å and 6 Al at 2.41 Å.", "relaxation_energy_eV": {"HSE06": 1.29, "DD-r²SCAN": 1.35, "HISS": 1.39, "r²SCAN": 1.27}, "phonon_energy_meV": {"HSE06": 31, "DD-r²SCAN": 32, "HISS": 32, "r²SCAN": 31}, "Huang_Rhys_factor": {"HSE06": 38.0, "DD-r²SCAN": 38.0, "HISS": 39.0, "r²SCAN": 36.0}}, {"charge": 1, "net_spin_μB": 0, "structure_in_HSE06": "One Al lies between the sites, with 3 N at 1.82 to 1.91 Å and 6 Al at 2.36 to 2.50 Å. Of the host's other atoms, these have drawn apart: Al–N from 1.90 to 3.03 Å.", "relaxation_energy_eV": {"HSE06": 1.27, "DD-r²SCAN": 1.32, "HISS": 1.38, "r²SCAN": 1.2}, "phonon_energy_meV": {"HSE06": 30, "DD-r²SCAN": 31, "HISS": 32, "r²SCAN": 30}, "Huang_Rhys_factor": {"HSE06": 38.0, "DD-r²SCAN": 38.0, "HISS": 39.0, "r²SCAN": 35.0}}], "electron_capture": {"reaction": "Al_i(+2) + e⁻ → Al_i(+1)", "centre": "attractive", "energy_released_eV": {"HSE06": 2.11, "DD-r²SCAN": 2.52, "HISS": 2.58, "r²SCAN": 1.86}, "Marcus's_barrier_eV": {"HSE06": 0.14, "DD-r²SCAN": 0.26, "HISS": 0.26, "r²SCAN": 0.08}, "emitted_light_eV": {"HSE06": 0.84, "DD-r²SCAN": 1.2, "HISS": 1.2, "r²SCAN": 0.66}, "its_width_at_0_K_eV": {"HSE06": 0.43, "DD-r²SCAN": 0.46, "HISS": 0.46, "r²SCAN": 0.44}, "absorbed_light_that_frees_the_carrier_eV": {"HSE06": 3.41, "DD-r²SCAN": 3.87, "HISS": 3.97, "r²SCAN": 3.14}, "doubts_on_the_cross_section": "An attractive centre often captures much faster through its hydrogen-like states.", "direct_multiphonon_cross_section_at_300_K_cm²": {"HSE06": 1.8e-15, "DD-r²SCAN": 2.3e-17, "HISS": 2.3e-17, "r²SCAN": 1.6e-14}, "its_range_among_the_hybrids_in_decades": 1.9, "in_HSE06": {"coupling_eV_per_u½Å": 0.047, "coupling_taken_at": "Al_i(+1)", "Sommerfeld_factor_at_300_K": 22.0, "coefficient_at_300_K_cm³_per_s": 3.9e-08, "cross_section_cm²": {"150 K": 2.3e-15, "450 K": 2.1e-15}, "its_activation_energy_near_300_K_eV": 0.0}}, "hole_capture": {"reaction": "Al_i(+1) + h⁺ → Al_i(+2)", "centre": "repulsive", "energy_released_eV": {"HSE06": 3.48, "DD-r²SCAN": 4.13, "HISS": 4.04, "r²SCAN": 3.04}, "barrier_on_the_curves_eV": {"DD-r²SCAN": "over 2.5", "HISS": "over 2.5"}, "Marcus's_barrier_eV": {"HSE06": 0.94, "DD-r²SCAN": 1.46, "HISS": 1.26, "r²SCAN": 0.66}, "emitted_light_eV": {"HSE06": 2.19, "DD-r²SCAN": 2.78, "HISS": 2.64, "r²SCAN": 1.77}, "its_width_at_0_K_eV": {"HSE06": 0.48, "DD-r²SCAN": 0.51, "HISS": 0.51, "r²SCAN": 0.5}, "absorbed_light_that_frees_the_carrier_eV": {"HSE06": 4.75, "DD-r²SCAN": 5.45, "HISS": 5.42, "r²SCAN": 4.24}, "direct_multiphonon_cross_section_at_300_K_cm²": {"HSE06": "under 1e-24", "DD-r²SCAN": "under 1e-24", "HISS": "under 1e-24", "r²SCAN": "under 1e-24"}, "in_HSE06": {"coupling_eV_per_u½Å": 0.0042, "coupling_taken_at": "Al_i(+2)", "Sommerfeld_factor_at_300_K": 0.0011}}, "agreement_between_methods": {"the_level_lies": {"in the gap's upper half": "HSE06, DD-r²SCAN, HISS and r²SCAN"}, "the_lower_barrier_on_the_curves_is": {"the electron's": "HSE06, DD-r²SCAN, HISS and r²SCAN"}, "the_electron's_capture_is": {"inverted": "HSE06, DD-r²SCAN, HISS and r²SCAN"}, "the_hole's_capture_is": {"inverted": "HSE06, DD-r²SCAN, HISS and r²SCAN"}, "range_of_λ_among_the_hybrids_as_percent_of_its_mean": 8}, "atoms_in_HSE06": {"orbital_that_takes_the_carrier": "By Löwdin's projections at x = 0.4 and one k-point, which can make like atoms differ, it has 36% on Al1 (mostly p), 9% on N6 (mostly p), 9% on N5 (mostly p), 7% on Al4 (mostly p), 6% on N3 (mostly p) and 6% on N4 (mostly p), and 2% on the half of the atoms that is furthest from the defect.", "bonds_and_near_distances_that_change_most_Å_from_+2_to_+1": ["Al4–N3 2.203 → 3.031", "Al7–Al1 2.408 → 2.500", "N3–Al6 1.996 → 1.908", "Al5–N3 1.995 → 1.909", "Al8–N3 1.956 → 1.874", "N2–Al1 1.831 → 1.910"], "columns": "atom | place at x = 0, in Å from the defect's middle | move to x = 1, in Å | moments at x = 0 and 1, in μB | Bader charges likewise", "nearest_atoms": ["Al1 | 0.00 0.00 0.00 | 0.00 0.26 0.07 | 0.28 0.00 | 1.73 1.01", "N1 | -1.49 -0.86 0.64 | 0.00 0.05 0.00 | 0.04 0.00 | -2.53 -2.53", "N2 | 1.49 -0.86 0.64 | 0.00 0.05 0.00 | 0.04 0.00 | -2.53 -2.53", "N3 | 0.00 1.71 0.65 | 0.00 -0.01 0.53 | 0.04 0.00 | -2.53 -2.49", "Al2 | -1.59 -0.92 -1.56 | 0.04 0.06 0.07 | 0.07 0.00 | 2.46 2.47", "Al3 | 1.59 -0.92 -1.56 | -0.04 0.07 0.07 | 0.07 0.00 | 2.46 2.47", "Al4 | 0.00 1.84 -1.55 | 0.00 -0.21 -0.30 | 0.07 0.00 | 2.46 2.40", "Al5 | 1.71 0.99 1.37 | 0.03 0.00 0.12 | 0.01 0.00 | 2.47 2.47", "Al6 | -1.71 0.99 1.37 | -0.03 0.00 0.12 | 0.01 0.00 | 2.47 2.47", "Al7 | 0.00 -1.99 1.36 | 0.00 0.08 -0.05 | 0.01 0.00 | 2.47 2.47", "N4 | 0.00 -1.86 -1.97 | 0.00 0.03 -0.01 | 0.08 0.00 | -2.47 -2.48", "N5 | -1.61 0.93 -1.97 | -0.12 -0.03 -0.17 | 0.08 0.00 | -2.47 -2.48", "N6 | 1.61 0.93 -1.97 | 0.13 -0.03 -0.18 | 0.08 0.00 | -2.47 -2.48", "Al8 | 0.00 3.59 1.20 | 0.00 -0.01 0.09 | 0.01 0.00 | 2.49 2.49"]}, "curves_in_HSE06": {"columns": "x | Q in u½Å | the cell's energy in eV above its own minimum, of Al_i(+2) | of Al_i(+1). Brackets mark a point that the curve leaves out, as one charge's electrons are changing their state there or before it, and a dash one that wasn't obtained.", "points": ["-0.77 | -3.12 | 2.687 | 4.585", "-0.63 | -2.56 | 1.475 | 3.285", "-0.47 | -1.90 | 0.654 | 2.327", "-0.32 | -1.31 | 0.259 | 1.780", "0.00 | 0.00 | 0.000 | 1.072", "0.20 | 0.81 | 0.058 | 0.765", "0.40 | 1.63 | 0.204 | 0.484", "0.60 | 2.44 | 0.420 | 0.239", "0.80 | 3.25 | 0.711 | 0.065", "1.00 | 4.06 | 1.091 | 0.000", "1.30 | 5.28 | 1.856 | 0.167", "1.56 | 6.34 | 2.754 | 0.619", "1.82 | 7.42 | 3.935 | 1.425"]}, "host_crystal": {"primitive_cell_Å": ["3.1071 0.0000 0.0000", "-1.5536 2.6908 0.0000", "0.0000 0.0000 4.9789"], "supercell_matrix": [[-4, 0, 0], [1, -2, 2], [2, 5, 0]], "nearest_image_Å": 12.4, "means_over_directions_in_r²SCAN": {"optical_permittivity": 4.24, "static_permittivity": 8.23, "mean_longitudinal_optical_phonon_meV": 113}, "masses_of_one_band_and_valley_in_HSE06": {"electron": {"density_of_states": 0.3, "harmonic_mean": 0.3}, "hole": {"density_of_states": 1.6, "harmonic_mean": 0.64}}}, "notes_on_the_results": {"notes_with_values_in_HSE06_unless_they_name_another_method": ["Al_i(+2) is never the lowest charge (a negative U), by at least 0.16 eV: +3 and +1 are equal at 3.64 eV from the valence band's edge."]}, "run_times": ["HSE06 relaxation and search for lower electronic states in our DFT code, 3 runs (161 atoms): 21 to 25 s each on one H100.", "HSE06 in our DFT code: both charges' relaxations, the points of both curves, and the searches for lower electronic states (161 atoms): 106 s on one H100.", "HSE06 relaxation of the perfect supercell, and band edges in the primitive cell, in our DFT code (160 atoms): 16 s on one H200.", "HSE06 electron–phonon couplings with the band edges in our DFT code (161 atoms): 81 s on one H100.", "DD-r²SCAN in our DFT code: both charges' relaxations, the points of both curves, and the searches for lower electronic states (161 atoms): 197 s on one H100.", "DD-r²SCAN relaxation of the perfect supercell, and band edges in the primitive cell, in our DFT code (160 atoms): 17 s on one H200.", "HISS in our DFT code: both charges' relaxations, the points of both curves, and the searches for lower electronic states (161 atoms): 167 s on one H100.", "HISS relaxation of the perfect supercell, and band edges in the primitive cell, in our DFT code (160 atoms): 34 s on one H200.", "r²SCAN in our DFT code: both charges' relaxations, the points of both curves, and the searches for lower electronic states (161 atoms): 473 s on 32 vCPUs (AMD EPYC 9755).", "r²SCAN relaxation of the perfect supercell, and band edges in the primitive cell, in our DFT code (160 atoms): 12 s on one H200."]}